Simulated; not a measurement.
{"formula": "PdNpI6", "space_group": "C2/m", "property": "altermagnetism and spin splitting", "method": {"name": "r²SCAN+rVV10", "program": "dft", "known_error": "Its classing of a given order agreed with a second analysis for all 137 antiferromagnets in our tests, so it is as sure as the calculated order and structure."}, "notes": ["In the calculated order, spins are opposed in half of the Np–Np pairs at 7.09 Å and in all at 7.51 Å. The real crystal's pattern can be another.", "The values leave out spin–orbit coupling.", "The remaining notes are on the crystal's structure and ground state.", "A partly filled 5f shell has several states in r²SCAN, and a calculation can end in one that is up to 0.1 eV per atom above the lowest, with another gap and another ranking of the magnetic orders.", "The moments on neptunium are the spins alone, without the orbital moment, which opposes the spin and is usually as large or larger. The real moments on neptunium, and their order, may be quite different, or they may vanish.", "r²SCAN puts the filled 5f levels of neptunium too high and the empty ones too low, so the real gap may be much wider than r²SCAN's, as it was by 1.5 to 2 eV in our tests of three dioxides.", "With spin–orbit coupling a gap in r²SCAN+rVV10 is usually too narrow, so it needn't be nearer the real one than the gap without.", "r²SCAN+rVV10 can choose the wrong magnetic order, or give one to a crystal that really has none."], "caution": "The crystal's structure or ground state is in some doubt; see the notes after the results.", "values": {"is_altermagnet": false, "largest_spin_moment_within_a_sphere_μB": 3.19}, "structure": {"cell": {"a": 7.513, "b": 12.026, "c": 8.195, "beta": 122.33}, "sites": [["Pd", "2a", 0, 0, 0], ["Np", "2c", 0, 0, 0.5], ["I", "4i", 0.459, 0, 0.733], ["I", "8j", 0.0121, 0.1639, 0.2241]], "relaxed_in": "r²SCAN+rVV10", "starting_structure": "a calculated one from the Alexandria database"}, "ground_state": {"method": "r²SCAN+rVV10", "program": "dft", "energy_above_hull_meV_per_atom": 46, "magnetic_order": "antiferromagnetic"}, "notes_on_the_results": {"notes": ["It isn't an altermagnet, since a translation takes one spin's atoms to the other's, which makes the two spins' bands the same at every k-point. None of the orders that were searched is one.", "The remaining notes are on the crystal's structure and ground state.", "Started from a learned potential's guess instead, DFT relaxes the crystal into another form, with space group C2/m and 39.31 Å³ per atom, which is 10 meV per atom lower, and which the energy above the hull doesn't count.", "The ground state's band edges weren't searched for again with spin–orbit coupling, so its gap with that may be too wide."]}}